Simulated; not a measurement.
{"formula": "ZrNiIrIn", "space_group": "F-43m", "property": "Mössbauer parameters", "of": {"nucleus": "193Ir"}, "method": {"name": "r²SCAN", "program": "dft", "known_error": "These runs use the DFT code's usual PAW data, as the ground state did."}, "notes": ["The hyperfine field rests on the calculated magnetic order, leaves out its orbital and dipolar parts, which can be as large, and isn't given as a value. It has hardly been tested at this nucleus, and may be several times off.", "Spin–orbit coupling is left out, which can move the gradients at and beside Ir and In. In our tests it moved some heavy elements' by next to nothing, and Bi's in Bi₂Se₃ by over half.", "The gradients are those of the magnetic state, whose order, uneven filling of the orbitals or slight distortion can give a site a gradient or an asymmetry that the structure's symmetry forbids."], "caution": "The crystal's structure or ground state is in some doubt; see the notes after the results.", "structure": {"cell": {"a": 6.417}, "sites": [["Zr", "4a", 0, 0, 0], ["Ni", "4c", 0.25, 0.25, 0.25], ["Ir", "4d", 0.75, 0.75, 0.75], ["In", "4b", 0.5, 0.5, 0.5]], "relaxed_in": "r²SCAN", "starting_structure": "a calculated one from the Alexandria database"}, "values": {"sites": {"Ir": {"isomer_shift_mm_per_s": 0.69, "quadrupole_splitting_mm_per_s": 0.15, "Vzz_1e21_V_per_m2": 1.0, "asymmetry": 0, "Vzz_axis": "along ⟨111⟩ (along its bonds to In and Zr)", "contact_hyperfine_field_T": null}}}, "ground_state": {"method": "r²SCAN", "program": "dft", "energy_above_hull_meV_per_atom": 29, "magnetic_order": "antiferromagnetic"}, "notes_on_the_results": {"notes": ["The parameters are for atoms at rest. Velocities are for the γ ray of 73 keV. The splitting has the sign of eQVzz, for the ground level's tabulated quadrupole moment Q of +751 mb (Stone, IAEA, INDC(NDS)-0833, 2021).", "At Ir the calculation gives a contact hyperfine field of size 0.6 T.", "By Löwdin's projections in the DFT code, Ir's d orbitals hold 8.11 electrons, and dxy + dx²−y² − (dxz + dyz)/2 − dz² is 0.00, with z along the axis of Vzz. These counts move charge from anions to cations, so they compare only between sites with like neighbours, and to about 0.03 electron. A positive imbalance makes Vzz more positive, but uneven p orbitals, which aren't counted, often outweigh it.", "The isomer shift is against Ir metal, from the density at the nucleus by a straight line that is fitted to the measured shifts of 7 sites. So few sites make the known error itself unsure, and five of them are complex ions, which we calculated in salts of our own choice.", "The structure's symmetry would allow no gradient at Ir, but the magnetic order, or a distortion too slight to be shown, breaks that symmetry.", "The remaining notes are on the crystal's structure and ground state.", "Only some starts reach its moments, and DFT often gives such a metal moments that the real one lacks, so this one's may not be real.", "Spin–orbit coupling takes the ground state's density of states at the Fermi level from 0.16 to 0.20 per eV per atom."]}, "run_times": {"this_property": ["r²SCAN single point with electric field gradients (8 atoms, 2,916 k-points, spin-polarised): 55 s on 16 vCPUs (Intel Xeon).", "r²SCAN single point with electric field gradients on a coarser k-mesh as a check (8 atoms, 1,372 k-points, spin-polarised): 4.2 min on 4 vCPUs (Intel Xeon).", "r²SCAN single point (8 atoms, 864 k-points, spin-polarised): 33 s on 16 vCPUs (AMD EPYC).", "Together these used 40 vCPU-minutes."]}}